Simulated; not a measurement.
{"formula": "La2MgNiO6", "space_group": "R-3", "property": "point defect", "of": {"defect": "La on Mg's site"}, "method": {"name": "r²SCAN supercell at one k-point, searched from several starting structures in PBEsol, corrected for its size, and set against HSE06's band edges", "program": "VASP 6.6.1, with our DFT code for the band edges and the permittivity, and pydefect 0.10.1 for the correction"}, "notes": ["Charges from +1 to −1 were calculated, in a supercell of 80 atoms whose images lie 10.8 Å apart. There, at one mean-value k-point, away from Γ, VASP relaxed ten defect structures with PBEsol, and then, with r²SCAN, the best at each charge that the defect held. A relaxation stops, often at its first step in the second functional, once it is predicted to gain under 4 meV more in the first or 8 meV in the second, and that gain is counted. One that runs out of steps may have up to 50 meV left. The size correction (after Kumagai and Oba) uses a static permittivity of 22 to 27 by axis.", "O₂ is taken as no richer than at 1000 K and 1 bar, and all else is at 0 K.", "Only the nearest neighbours are listed, so longer bonds may be left out. The host's Ni may turn high-spin beside a defect, which wasn't sought, so lower states may have been missed. In such a compound of Ni, HSE06's gap may be too wide as well as too narrow, and the levels' depths err with it. The edges' error also passes into the formation energies of charged states, and of those with a shallow or localised carrier.", "The remaining notes are on the crystal's structure and ground state.", "The gap in r²SCAN is typically 20 to 30% too narrow, by our tests."], "caution": "Some of these results are doubtful; see the notes after them.", "values": {"host_band_gap_eV": 2.67, "stable_charges": [1, 0], "further_charges_may_be_stable": true, "transition_levels": [{"charges": "+1/0", "above_valence_band_eV": null, "below_conduction_band_eV": null}], "formation_energy_with_fermi_level_at_valence_band_top_eV": {"+1": 1.47, "0": null}, "formation_energy_with_fermi_level_in_mid_gap_eV": 2.81, "growth_for_these_energies": {"favours_the_defect": "most", "chemical_potentials_from_elements_at_0_K_eV": {"La": -7.22, "Mg": -4.62}, "in_equilibrium_with": ["solid LaNiO₃ from the Materials Project", "solid La₂O₃ from the Materials Project"]}, "opposite_growth": {"chemical_potentials_from_elements_at_0_K_eV": {"La": -7.67, "Mg": -4.85}, "in_equilibrium_with": ["O₂ gas at 1000 K and 1 bar", "solid MgO from the Materials Project", "solid LaNiO₃ from the Materials Project"], "adds_to_formation_energy_eV": 0.23}, "unpaired_electrons": {"+1": 0, "0": 1}}, "structure": {"cell": {"a": 5.474, "c": 13.174}, "sites": [["La", "6c", 0, 0, 0.2508], ["Mg", "3a", 0, 0, 0], ["Ni", "3b", 0, 0, 0.5], ["O", "18f", 0.0152, 0.4572, 0.2475]], "relaxed_in": "r²SCAN", "starting_structure": "a calculated one from the Materials Project"}, "ground_state": {"method": "r²SCAN", "program": "our DFT code", "energy_above_hull_meV_per_atom": 0, "magnetic_order": "none"}, "notes_on_the_results": {"notes": ["Aligned by the mean electrostatic potential, HSE06's valence-band top lies 0.65 eV below r²SCAN's, and its conduction-band bottom 0.47 eV above r²SCAN's, whose gap is 1.55 eV with the supercell's settings. Unless it is said below, a deep level stays put while those edges move, so its depth changes by that edge's shift.", "It isn't known whether the defect can turn negative.", "At a charge of +1, it has 6 O at 2.21 Å, where Mg had 6 O at 2.02 Å. At a charge of 0 the defect has the localised electron. 50% of its orbital is on one Ni, with 34% in all on four O nearby. The Ni's 6 bonds to O, of 1.80 to 1.89 Å, change by between −0.01 and +0.08 Å.", "The following capture's numbers are only for information, and aren't settled, since the energy of one of its two charges isn't. At a charge of 0 the defect can capture a hole from the valence-band top, which frees 2.28 eV. The atoms then move, by 2.3 amu^½ Å in mass-weighted distance, and give 0.56 eV to phonons, so the emission peaks at 1.72 eV. Of that relaxation, 0.16 eV is the correction for the cell's size, mostly for the ions' polarisation beyond it. The motion and its forces are only those within the cell. By the forces that set off that motion, the phonons' mean energy is 61 meV, and so the Huang–Rhys factor is 9.1. That makes the band 0.43 eV wide at half its height in the cold, and 0.48 eV at 300 K. The two states' parabolas cross 1.3 eV up, which is the classical barrier to capture without light. Any error in HSE06's gap passes into these energies.", "Where La has a partly filled d or f shell, its levels are less sure, since r²SCAN misplaces such a shell. At a charge of −1 the extra electrons spread widely from each of the search's usual starting structures that settled in PBEsol, whose conduction band lies too low. So four distorted starting structures were relaxed again at a k-point where that band lies 0.14 eV higher. None gave a settled structure with those electrons localised in the gap. A DX centre isn't ruled out.", "At a charge of 0 the electron is loosely trapped. In our tests such ones came out up to 1.1 eV deeper than in HSE06, so that charge's energy and levels aren't settled.", "These numbers aren't settled, and are only for information. With the Fermi level at the valence-band top, the formation energy came out at 3.75 eV at a charge of 0. A localised carrier's energy is from an orbital of the distorted cell without it, and moves with its band edge from r²SCAN to HSE06. Counted from the valence-band top, the runs put the level (+1/0) at 2.28 eV."], "on_the_method": {"known_error": "This sort of defect wasn't checked systematically, but donors' levels deeper than 0.1 eV were 0.4 eV from measured ones on average, and anion vacancies' 0.6 eV; formation energies were 0.5 eV off for Schottky and Frenkel pairs, nearly all in halides, and a like calculation of neutral oxygen vacancies was 0.8 eV off."}}, "run_times": {"this_property": ["Our DFT code, r²SCAN single point (10 atoms, 98 k-points): 15 s on 4 vCPUs (Intel Xeon).", "Our DFT code, HSE06 single point with band energies (10 atoms, 98 k-points, bands at 1 k-point): 42 s on 16 vCPUs (Intel Xeon).", "Our DFT code, r²SCAN single point with band energies (10 atoms, 162 k-points, bands at 4 k-points): 8 s on 4 vCPUs (Intel Xeon).", "Our DFT code, r²SCAN DFPT Γ-point phonons, permittivity and Born charges with their ground state (10 atoms, 5×5×5 k-mesh, further k-points of its own for the field's response): 14 s on 16 vCPUs (AMD EPYC).", "pydefect, finite-size charge corrections, 12 runs: 2 to 3 s each on 4 vCPUs (AMD EPYC), summing to 27 s.", "Its runs, timed or not, include those on the perfect crystal, and any on an element, but not those behind its hull of competing phases."]}}